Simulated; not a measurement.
{"material": "amorphous Hf₅₀Lu₃₉Si₁₁ oxynitride with 47% N", "nominal_atomic_percent": {"Hf": 20.31, "Lu": 15.84, "N": 27.91, "O": 31.47, "Si": 4.47}, "how_its_cells_were_made": "The learned potential PET-MAD-S 1.6 cooled 6 melts of about 100 atoms (starting temperature 4400 to 4500 K) at 98 to 300 K/ps, with its pressure corrected to DFT's, to 45% of their starting temperature, and then to 300 K in a few ps. VASP, in r²SCAN+rVV10 without spin, then relaxed each glass's atoms and volume at 0 K. Springs kept the hot anions from pairing. So fast a quench leaves more disorder than a real glass has, and the composition may really crystallise or unmix.", "cell": "Number 6 of 6. One cell's values scatter about the glass's.", "atoms_in_the_cell": {"Hf": 20, "Lu": 16, "N": 28, "O": 32, "Si": 5}, "structure": {"method": "A learned potential's quench, last relaxed in r²SCAN+rVV10 by our DFT code.", "cubic_cell_side_angstrom": 10.997, "positions_angstrom": {"Hf": [[1.49, 6.85, 4.77], [0.62, 1.13, 5.52], [4.18, 9.61, 1.43], [10.61, 9.44, 7.24], [10.27, 5.5, 10.16], [8.2, 10.03, 4.61], [2.59, 9.8, 6.13], [0.29, 3.71, 2.63], [3.01, 1.25, 3.01], [9.19, 0.72, 1.35], [6.99, 8.17, 7.04], [3.36, 4.38, 2.96], [6.06, 2.9, 10.25], [10.88, 1.14, 8.87], [5.11, 7.73, 4.45], [6.3, 4.95, 5.03], [5.97, 0.1, 6.98], [4.47, 8.89, 9.17], [3.03, 1.31, 8.21], [10.39, 8.62, 10.45]], "Lu": [[9.56, 6.45, 7.0], [8.81, 2.82, 4.9], [7.58, 10.86, 9.84], [2.36, 3.6, 10.69], [4.63, 5.6, 8.0], [1.54, 10.86, 0.16], [7.18, 6.08, 10.14], [8.38, 3.7, 8.22], [5.91, 1.52, 4.22], [7.69, 4.48, 2.04], [1.55, 6.83, 1.5], [0.64, 9.84, 3.16], [7.69, 8.54, 1.57], [4.95, 6.41, 1.3], [1.63, 6.67, 8.46], [0.61, 3.95, 6.57]], "N": [[9.35, 2.85, 1.95], [9.69, 1.64, 10.44], [2.14, 2.76, 1.98], [0.2, 4.06, 0.32], [0.02, 2.92, 4.56], [2.31, 2.6, 6.69], [6.98, 1.41, 0.42], [7.63, 10.93, 2.77], [4.89, 5.77, 3.57], [10.4, 4.85, 8.25], [4.91, 0.57, 2.39], [1.64, 5.25, 3.44], [9.9, 2.14, 7.11], [3.91, 2.72, 4.17], [7.76, 0.84, 5.71], [10.64, 7.84, 8.36], [1.65, 1.67, 9.66], [3.48, 9.96, 10.54], [8.52, 4.23, 10.54], [1.21, 0.01, 7.23], [5.81, 6.75, 6.18], [8.94, 9.88, 0.26], [4.79, 1.51, 6.32], [7.24, 1.58, 8.3], [2.11, 0.1, 4.59], [6.96, 3.34, 3.86], [6.34, 9.54, 8.45], [6.28, 9.51, 5.44]], "O": [[4.64, 4.23, 6.3], [0.75, 7.79, 3.22], [3.35, 7.81, 1.57], [0.03, 0.42, 1.9], [0.19, 10.24, 9.51], [7.79, 6.05, 4.0], [4.28, 2.33, 9.57], [3.36, 7.75, 7.95], [7.09, 6.51, 1.26], [3.23, 8.16, 4.88], [6.31, 4.45, 8.85], [8.86, 8.62, 6.23], [9.82, 5.61, 2.51], [5.65, 8.4, 2.6], [3.18, 5.17, 1.07], [0.67, 8.93, 0.92], [0.84, 6.75, 10.49], [10.24, 10.71, 4.86], [5.21, 7.09, 9.98], [0.96, 8.61, 5.94], [3.92, 10.42, 7.64], [10.31, 6.43, 4.97], [9.08, 7.08, 10.75], [6.16, 9.94, 0.6], [2.86, 4.99, 9.03], [5.83, 4.27, 0.66], [8.98, 8.25, 3.35], [9.16, 10.77, 7.99], [2.49, 10.45, 2.09], [8.12, 4.42, 6.22], [7.84, 6.73, 8.18], [1.51, 5.83, 6.5]], "Si": [[8.51, 1.11, 7.23], [9.7, 3.15, 0.26], [3.83, 2.83, 5.88], [9.3, 6.63, 3.68], [6.38, 0.34, 1.57]]}}, "density": {"method": "The volume that VASP's r²SCAN+rVV10 gave after the learned potential's quench.", "known_error": "It was 4% from the measured density (root mean square) in 45 oxide glasses and dense films.", "g_per_cm3": 9.26}, "thermal_conductivity": {"method": "Calculated by the harmonic theory of Allen and Feldman, in r²SCAN+rVV10 without spin, by our plane-wave PAW DFT code. That relaxed the cell's atoms again at its volume, to 0.003 eV/Å, and found its force constants by perturbation theory, at 500 eV and Γ. They were interpolated to 4×4×4 wavevectors, with the long-ranged forces of the Born charges. A mode's diffusivity sums its couplings to the others by the heat flux, and we gave that sum's delta function a Gaussian's standard deviation of 1.1 meV, which is four spacings of the lower half of the modes. The modes have Bose–Einstein statistics, and the structure is frozen at every temperature. Anharmonicity, the long free paths of sound waves, any electrons' heat and a film's interfaces are left out.", "known_error": "It usually reads low, and it failed its check on films. For about 55 bulk oxide glasses at room temperature, it gave a median 0.8 of the measured value, and 0.65 to 1.1 for eight in ten. About a quarter of those were measured as diffusivities, which we multiplied by our own heat capacities. For 19 oxide and nitride films the median was 0.8 too, but that range was 0.5 to 1.6, and it predicted the changes between one laboratory's films no better than assuming none. In–Zn and In–Ga–Zn oxides read 0.45 to 0.75, and no oxide of Hf or Zr could be checked. Other temperatures are nearly unchecked, and the cold values can be much lower still, as Si₃N₄'s was at 100 K.", "at_300_k_w_per_m_k": 0.706, "along_x_y_and_z_at_300_k_w_per_m_k": [0.712, 0.732, 0.673], "by_temperature_w_per_m_k": {"100 K": 0.382, "150 K": 0.499, "200 K": 0.59, "250 K": 0.657, "300 K": 0.706, "400 K": 0.768, "500 K": 0.803, "600 K": 0.824}}, "dielectric_response": {"method": "Perturbation theory in r²SCAN+rVV10 by our DFT code, on a shifted 2×2×2 mesh, with the ions' part from the harmonic modes at Γ. One soft mode can dominate that part in a cell.", "known_error": "These weren't themselves checked against measurements. In 356 oxide cells both constants were a median 2% above those of a method in VASP, whose static constant erred by about 25% against measured oxides. That one was 1.6 to 1.8 times too high for five of nine films with much La or Zr, and only 0.4 to 0.6 of the four highest measured constants, those of Nb₂O₅, SrTa₂O₆, LaLuO₃ and a bismuth borate.", "electronic_dielectric_constant": 5.26, "static_dielectric_constant": 21.8, "mean_born_charges_e": {"Hf": 4.69, "Lu": 3.69, "N": -3.13, "O": -2.56, "Si": 3.29}}, "notes_on_the_results": {"remarks": ["1 of the 6 melts showed Bragg peaks at first, and ended amorphous only when cooled again, faster."]}, "run_times": ["r²SCAN+rVV10 relaxation, perturbation theory with a field and Allen–Feldman sums in our DFT code (101 atoms): 966 s on 16 vCPUs (AMD EPYC)."]}